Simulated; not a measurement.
{"formula": "K2PuF7", "space_group": "C2/c", "property": "band gap", "method": {"name": "HSE06, without phonons or spin–orbit coupling", "program": "dft", "known_error": "We have no test on such magnets, and in our tests on four magnetic dioxides of actinides HSE06 missed the measured gap by 0.3 eV on average."}, "notes": ["Spin–orbit coupling, which is left out, splits a partly filled f shell, and may change this gap markedly.", "Coordinates of k are in the reciprocal axes of the conventional cell.", "The remaining notes are on the crystal's structure and ground state.", "A partly filled 5f shell has several states in r²SCAN, and a calculation can end in one that is up to 0.1 eV per atom above the lowest, with another gap and another ranking of the magnetic orders.", "r²SCAN puts the filled 5f levels of plutonium too high and the empty ones too low, so the real gap may be much wider than r²SCAN's, as it was by 1.5 to 2 eV in our tests of three dioxides.", "r²SCAN can choose the wrong magnetic order, or give one to a crystal that really has none."], "caution": "The crystal's structure or ground state is in some doubt; see the notes after the results.", "structure": {"cell": {"a": 13.678, "b": 6.65, "c": 8.054, "beta": 125.6}, "sites": [["K", "8f", 0.1768, 0.0134, 0.2462], ["Pu", "4e", 0, 0.5337, 0.25], ["F", "4e", 0, 0.8565, 0.25], ["F", "8f", 0.0779, 0.3682, 0.0686], ["F", "8f", 0.1132, 0.2824, 0.4326], ["F", "8f", 0.1778, 0.3827, 0.8583]], "relaxed_in": "r²SCAN", "starting_structure": "a calculated one from the Alexandria database"}, "values": {"band_gap_eV": 3.21, "gap_type": "direct", "valence_top_at": "Γ", "conduction_bottom_at": "Γ", "least_direct_gap_eV": 3.21, "band_gap_with_spin_orbit_eV": null}, "ground_state": {"method": "r²SCAN", "program": "dft", "energy_above_hull_meV_per_atom": 0, "band_gap_eV": 1.4, "band_gap_with_spin_orbit_eV": 1.14, "magnetic_order": "ferromagnetic", "kind_of_order_is_decided_in_this_method": false}, "notes_on_the_results": {"notes": ["Both edges belong to the majority spin.", "The conduction bands are as low at the zone-boundary point k = (1, 0, 0), to within 0.01 eV.", "HSE06 with spin–orbit coupling isn't set up here for magnets. The change that the coupling makes in r²SCAN would leave a gap of 2.95 eV, but what it does to this partly filled shell there needn't hold in HSE06.", "The remaining notes are on the crystal's structure and ground state.", "The ground state's moments on plutonium are the spins alone, without the orbital moments that spin–orbit coupling brings. The real moments on plutonium, and their order, may be quite different, or they may vanish.", "The magnetic order is undecided, since the lowest states are too close to rank with confidence."]}, "run_times": {"this_property": ["HSE06 single point with band energies, 2 runs (20 atoms, 30 k-points, bands at 7 k-points, spin-polarised): 6.8 to 7.3 min each on 16 vCPUs (Intel Xeon).", "PBEsol+U single point, 2 runs (20 atoms, 16 k-points, spin-polarised): 36 to 84 s each on 4 vCPUs (Intel Xeon).", "PBEsol+U search for the lowest filling of the orbitals (20 atoms, 16 k-points, spin-polarised, light settings): 3.3 min on 4 vCPUs (Intel Xeon).", "Together these used 4.1 vCPU-hours."]}}